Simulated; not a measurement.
{"formula": "CaCu2F8", "space_group": "I422", "property": "electronic permittivity and Born charges", "method": {"name": "HSE06 perturbation theory, with the ions held, on the structure from r²SCAN", "program": "dft", "known_error": "In our tests of HSE06 on 19 crystals without moments, the electronic permittivity was typically 2% from the measured one, and at worst 35% too low."}, "notes": ["The indices and the reflectance, at normal incidence, hold well below the gap and above the vibrations, and the polarisability is by Clausius and Mossotti's relation. A single permittivity is a mean over directions, and the single index and the reflectance follow from the mean electronic permittivity. The principal indices are listed lowest first, and the birefringence is their spread.", "Tensors have x along a and y in the plane of a and b, and a Born tensor is that of the atom at its site's listed position, with a row for each direction of the field.", "The structure's stability wasn't tested in HSE06.", "The remaining notes are on the crystal's structure and ground state.", "In our tests on oxides and fluorides of Cu or Ag that is beyond divalent, the gap in r²SCAN was typically 45 to 65% narrower than HSE06's, which may itself be too wide."], "structure": {"cell": {"a": 5.328, "c": 10.213}, "sites": [["Ca", "2a", 0, 0, 0], ["Cu", "4d", 0, 0.5, 0.25], ["F", "16k", 0.1607, 0.327, 0.8698]], "relaxed_in": "r²SCAN", "starting_structure": "a calculated one from the Alexandria database"}, "values": {"electronic_permittivity": 2.45, "refractive_index": 1.57, "principal_refractive_indices": [1.54, 1.54, 1.618], "birefringence": 0.078, "reflectance_below_the_gap": 0.049, "electronic_polarisability_Å3_per_formula_unit": 11.3, "electronic_permittivity_tensor": [[2.37, 0, 0], [0, 2.37, 0], [0, 0, 2.62]], "born_charges_e": [{"site": "Ca", "mean": 2.7, "tensor": [[2.47, 0, 0], [0, 2.47, 0], [0, 0, 3.17]]}, {"site": "Cu", "mean": 2.1, "tensor": [[2.12, 0.29, 0], [0.29, 2.12, 0], [0, 0, 2.05]]}, {"site": "F", "mean": -0.86, "tensor": [[-0.67, 0.21, -0.26], [0.08, -1.0, 0.53], [-0.15, 0.53, -0.91]]}]}, "ground_state": {"method": "r²SCAN", "program": "dft", "energy_above_hull_meV_per_atom": 75, "magnetic_order": "none"}, "notes_on_the_results": {"notes": ["The remaining notes are on the crystal's structure and ground state.", "The crystal's relaxation began in space group I222 with 11 atoms in the primitive cell, and ended within 0.03 Å of the higher symmetry of space group I422."]}, "run_times": {"this_property": ["HSE06 single point (11 atoms, 32 k-points): 12 s on 16 vCPUs (AMD EPYC).", "HSE06 DFPT permittivity and Born charges with their ground state (11 atoms, 32 k-points, further k-points of its own for the field's response): 35 s on 16 vCPUs (Intel Xeon).", "Together these used 13 vCPU-minutes."]}}